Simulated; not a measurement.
{"formula": "IrP3", "space_group": "Im-3", "property": "refractive index and optical absorption", "method": {"name": "r²SCAN by independent particles, moved to HSE06's gap, without excitons, local fields, phonons or spin–orbit coupling", "program": "dft", "known_error": "In our tests on 54 crystals with direct gaps over 1.2 eV, it missed the refractive index measured below the gap by 3% on average, while Abbe numbers were about a quarter too high, and absorption near the edge was often only half the measured."}, "notes": ["If p, d or f levels of Ir form a band edge, spin–orbit coupling mixes them, which can brighten a weak or forbidden transition, though not one that parity forbids.", "The onsets share the error of HSE06's gap. In our tests on nine compounds of Pd, Pt or Ir without moments, none an oxide, fluoride or chloride, HSE06 missed the measured gap by 0.3 eV on average, either way.", "Coordinates of k are in the reciprocal axes of the conventional cell."], "caution": "Some of these results are doubtful; see the notes after them.", "values": {"refractive_index_at_long_wavelengths": 3.46, "electronic_permittivity": 12.0, "refractive_index_at_589_nm": 3.84, "abbe_number": null, "onset_of_direct_absorption_at_1_per_μm_eV": 2.04, "onset_above_band_gap_eV": 1.32, "onset_of_direct_absorption_at_10_per_μm_eV": 3.0, "direct_absorption_at_589_nm_per_μm": 1.2, "efficiency_of_an_ideal_solar_cell_0.5_μm_thick_by_direct_absorption_percent": 5.2}, "structure": {"cell": {"a": 8.043}, "sites": [["Ir", "8c", 0.25, 0.25, 0.25], ["P", "24g", 0, 0.1393, 0.3542]], "relaxed_in": "r²SCAN", "starting_structure": "a calculated one from the Materials Project"}, "ground_state": {"method": "r²SCAN", "program": "dft", "energy_above_hull_meV_per_atom": 0, "magnetic_order": "none"}, "notes_on_the_results": {"notes": ["Every transition is moved up by 0.46 eV, which makes the least direct gap 1.08 eV, as in HSE06. The band gap in HSE06 is 0.72 eV, and without phonons nothing is absorbed between the two.", "The transition across r²SCAN's least direct gap, at a point near k = (0.06, 0, 0), is forbidden or nearly so: its Kane energy 2|p|²/m is under 0.01 eV. The first transition at that point whose mean Kane energy is 1 eV or more lies 0.95 eV higher.", "Direct absorption that is under 1 per μm, but can still matter in a thick piece, begins at the least direct gap of 1.08 eV.", "Up to 8 eV, the mean ε₂, smoothed, has a peak of 24 at 5.0 eV.", "Light of 589 nm lies above the direct gap, so the index there is the real part of a complex one, which we haven't tested and which can change fast with the wavelength. The index rises by 0.2850 from 656 to 486 nm, for an Abbe number of 10.0, which doesn't count, since the crystal absorbs at or near those wavelengths.", "Sunlight (AM1.5G) offers 59.4 mA/cm² above the band gap of 0.72 eV, of which a film 500 nm thick on a mirror, with no reflection at its front, absorbs 14.0. With only the radiative loss of a perfect absorber with that gap, a film's efficiency would be 5.2%. That counts only direct absorption. With so indirect a gap a real film also absorbs with a phonon's help, as silicon does, and could be far more efficient.", "Spin–orbit coupling, which is left out, widens the least direct gap by 0.06 eV, and may move the onsets by as much.", "The remaining notes are on the crystal's structure and ground state.", "In r²SCAN, a gap as narrow as this crystal's is often half the real one, or less."]}, "run_times": {"this_property": ["HSE06 single point with band energies (16 atoms, 4×4×4 k-mesh, bands at 2 k-points): 24 s on 16 vCPUs (AMD EPYC).", "r²SCAN single point with independent-particle optics, 2 runs (16 atoms, 5×5×5 k-mesh): 6 s (1 k-point for the optics, 42 empty bands) and 73 s (74 empty bands) on 4 vCPUs (AMD EPYC).", "Together these used 12 vCPU-minutes."]}}